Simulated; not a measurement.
{"formula": "Ag6W3O8(TeO3)4", "space_group": "C2/c", "property": "point defect", "of": {"defect": "Ag vacancy", "site": ["Ag", "8f", 0.1846, 0.1819, 0.9814]}, "method": {"name": "HSE06 supercell at one k-point, with the atoms held where r²SCAN left them after a search in PBEsol, and corrected for its size", "program": "VASP 6.6.1, with our DFT code for the band gap and the permittivities, and pydefect 0.10.1 for the correction", "known_error": "This sort of defect wasn't checked systematically, but donors' levels deeper than 0.1 eV were 0.3 eV from measured ones on average, and anion vacancies' 0.5 eV; it binds localised holes less deeply than our study in r²SCAN, by up to 2 eV in the widest gaps."}, "notes": ["In such a compound of W, HSE06's gap may be too wide as well as too narrow, and the levels' depths err with it.", "The remaining notes are on the crystal's structure and ground state.", "r²SCAN puts Cu's and Ag's filled d levels too high, so such a compound's gap is typically 0.8 to 1.5 eV too narrow, and can close.", "With spin–orbit coupling a gap in r²SCAN is usually too narrow, so it needn't be nearer the real one than the gap without."], "caution": "Some of these results are doubtful; see the notes after them.", "values": {"host_band_gap_eV": 3.89, "stable_charges": [0, -1], "further_charges_may_be_stable": true, "transition_levels": [{"charges": "0/-1", "above_valence_band_eV": null, "below_conduction_band_eV": null}]}, "structure": {"cell": {"a": 29.822, "b": 6.733, "c": 9.532, "beta": 91.77}, "sites": [["Ag", "8f", 0.0289, 0.1014, 0.4054], ["Ag", "8f", 0.1062, 0.15, 0.7025], ["Ag", "8f", 0.1846, 0.1819, 0.9814], ["W", "4e", 0, 0.5645, 0.25], ["W", "8f", 0.1648, 0.3074, 0.344], ["Te", "8f", 0.08, 0.3584, 0.037], ["Te", "8f", 0.2293, 0.3687, 0.6455], ["O", "8f", 0.0296, 0.3053, 0.1482], ["O", "8f", 0.0329, 0.2726, 0.6518], ["O", "8f", 0.0463, 0.4968, 0.8893], ["O", "8f", 0.0828, 0.1156, 0.9465], ["O", "8f", 0.1248, 0.1861, 0.2304], ["O", "8f", 0.1473, 0.4392, 0.8369], ["O", "8f", 0.1499, 0.2374, 0.5163], ["O", "8f", 0.2075, 0.367, 0.1743], ["O", "8f", 0.2091, 0.0567, 0.336], ["O", "8f", 0.2278, 0.4119, 0.4474]], "relaxed_in": "r²SCAN", "starting_structure": "a measured one from the Crystallography Open Database"}, "ground_state": {"method": "r²SCAN", "program": "our DFT code", "energy_above_hull_meV_per_atom": 10, "magnetic_order": "none"}, "notes_on_the_results": {"notes": ["Charges from +1 to −1 were calculated, in a supercell of 132 atoms whose images lie 11.7 Å apart. There, at one mean-value k-point, away from Γ, VASP relaxed eleven defect structures with PBEsol, and then, with r²SCAN, the best at each charge that the defect held. A relaxation stops, often at its first step in the second functional, once it is predicted to gain under 4 meV more in the first or 8 meV in the second, and that gain is counted. One that runs out of steps may have up to 50 meV left. The size correction (after Kumagai and Oba) uses a static permittivity of 17 to 28 by axis. Of three sites it is on the one that is lowest at a charge of −1, by 0.52 and 0.74 eV in PBEsol. Its other charges were started only there, and on another site its levels may differ.", "VASP then ran HSE06 on two of the defect's structures and on the perfect cell, with the atoms held. Those are the states that were stable in r²SCAN or might become so, and the hybrid hasn't tested any other charge. The valence-band top is the perfect cell's highest level, moved by r²SCAN's step from its k-point to the true top, and the gap of 3.9 eV is HSE06's by our DFT code. These values leave out spin–orbit coupling, which narrows the ground state's gap by 0.11 eV.", "As the Fermi level rises through the gap, the defect's charge goes from 0 to −1. (0/−1) isn't settled: at a charge of 0, the study in r²SCAN, with self-interaction taken out, traps its hole, and the hybrid binds it less than that study does, and by under 0.6 eV if at all, on a structure from that study. It isn't known whether the defect can turn positive.", "Counting from the valence-band top, the study from r²SCAN's energies, in the same gap, has (0/−1) at 0.88 eV. That study's energy at a charge of 0 isn't plain r²SCAN's, whose self-interaction tends to spread a carrier. The trapped hole's energy is taken from its orbital, as calculated in the same structure without that carrier.", "At a charge of −1, its 3 nearest O (at first 2.26 to 2.46 Å away) move about 0.1 Å outwards.", "With self-interaction taken out, the study in r²SCAN traps a hole 0.88 eV from the valence-band top, at a charge of 0. Methods can differ by half an eV or more on such a carrier, even on one structure.", "These further numbers aren't settled. A state at a charge of 0 isn't counted, since a carrier is bound less than in r²SCAN with its self-interaction taken out. If it is counted, then by HSE06's own states, at 0 and −1, (0/−1) lies 0.44 eV above the valence-band top.", "No starting structure put a second hole into the first one's distortion, so a state with two may lie lower than any here, which would deepen its level or add one.", "The study in r²SCAN has these doubts, which the hybrid hasn't tested. With the Fermi level at the conduction-band bottom, Te on Ag's site and a distant vacancy of Te together cost 3.5 eV less, so there this vacancy may turn into such a pair.", "The remaining notes are on the crystal's structure and ground state.", "The ground state's band edges weren't searched for again with spin–orbit coupling, so its gap with that may be too wide."]}, "run_times": {"this_property": ["Our DFT code, r²SCAN single point (66 atoms, 15 k-points): 19 s on 16 vCPUs (AMD EPYC).", "Our DFT code, HSE06 single point with band energies (66 atoms, 6 k-points, bands at 5 k-points): 8.6 min on 32 vCPUs (AMD EPYC).", "Our DFT code, r²SCAN single point with band energies (66 atoms, 25 k-points, bands at 4 k-points): 22 s on 16 vCPUs (AMD EPYC).", "Our DFT code, r²SCAN DFPT Γ-point phonons, permittivity and Born charges with their ground state (66 atoms, 25 k-points, further k-points of its own for the field's response): 34 min on 16 vCPUs (AMD EPYC).", "pydefect, finite-size charge corrections, 19 runs: 2 to 7 s each on 4 vCPUs (AMD EPYC), summing to 58 s.", "Its runs, timed or not, include those on the perfect crystal, and the semilocal search for the defect's structures."]}}